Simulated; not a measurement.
{"material": "amorphous AlSmO₃ on InGaAs₂", "family": "amorphous insulators on silicon, germanium and other cubic channels", "design": {"channel": "InGaAs2", "host": "Sm", "guest": "Al", "share": 0.5, "nitrogen": 0}, "what": "one periodic stack of amorphous AlSmO₃ and InGaAs₂(001), with two interfaces", "formula": "Al30Ga24In24Sm30As40O102", "method": "A stack is periodic, with two abrupt interfaces on InGaAs₂(001), and has no native oxide, interlayer, hydrogen or fixed charge. Both of the channel's faces end in Ga and In. The insulator has just enough extra anions to take the electrons of the faces' cut bonds. The channel is an unstrained, ordered cell of eight atoms, and not a random alloy. The insulator was melted and quenched between the faces by the learned potential PET-MAD, with every mass set to 25 u, under restraints that keep the channel whole, its back bonds free of anions, the anions apart and the film unpolarised. Then r²SCAN relaxed it for up to about eight steps at one k-point, with the channel's inner planes held, and lined up the two sides by the potentials at their atoms. The insulator's edges are medians over 6 cells of the glass alone, which PET-MAD quenched and r²SCAN relaxed. They are from PBE0 with 1/ε∞ of exact exchange, in one snapshot of PET-MAD's zero-point and 300 K vibrations. The channel's edges are HSE06's at r²SCAN's lattice, with the valence edge raised as spin–orbit coupling raises r²SCAN's. The code is our DFT code, but for the channel's lattice and spin–orbit shift and the glass's ε∞, which are VASP's.", "check_against_measurements": {"summary": "This method failed its check, against internal photoemission from one group on 12 channels and photoemission from seven groups on silicon. Between channels, a change in the insulator's conduction edge over the channel's valence edge was 0.68 eV off (root mean square), where 0.5 was allowed and predicting no change gives 0.70. A change of insulator was 0.69 eV off for electrons, against 0.64, and 0.87 for holes, against 0.92. Without silica, both were about twice as far off as predicting no change. Against internal photoemission, the conduction edges of insulators other than silica lay 0.5 eV too low on silicon, on average, and 0.5 eV too high on germanium. Barriers for holes were 0.7 eV too high on average, and Al₂O₃'s and HfO₂'s on silicon 0.9 to 2.3 eV too high. Nine of the alloy channels weren't compared, SiGe among them. The channel's gap, which the barrier for electrons subtracts, is unchecked, as are the density, the permittivity and the bonds.", "properties": {}}, "known_limit": "Where our DFT code holds a lanthanide's 4f shell in the core, it uses pslibrary's PAW files with an added f projector. That projector was set by agreement with VASP, so a repeat in VASP isn't wholly independent.", "caveats": ["The potential feels no long-range field, and it sets where the ions near the interface end up, and so the interface's dipole. Melting eight pairs again in r²SCAN moved their mean barriers by up to 0.7 eV, and the standard errors leave that out.", "A stack has a gap if r²SCAN gives it over 0.3 eV at its one k-point. The others are averaged in, and the mean is unsound if they are the majority.", "The learned potential treated Sm as Y. DFT has Sm with its 4f shell in the core, so the edges leave out any 4f levels.", "By our own rule, a cell is partly crystallised if its cations' strongest Bragg peak is over half a perfect crystal's. Glassy ones have 0.15 to 0.4 of it, and some lie between.", "The hybrid's gaps of these glasses can miss those of real films by about 2 eV either way. Silica's is 9.9 eV against a measured 8.9 (Afanas'ev and Stesmans, 2000)."], "against_photoemission": "This very pair wasn't compared. In the check's Al₂O₃ on InGaAs₂, the insulator's conduction edge over the channel's valence edge is 0.27 eV below one group's measured value, and the barrier for holes is 1.33 eV above what follows from that group's gap of the insulator. This design may miss by another amount.", "this_stack": {"electron_barrier_ev": 2.915, "hole_barrier_ev": 2.792, "r2scan_gap_at_one_k_point_ev": 1.583}, "mean_of_all_stacks": {"electron_barrier_ev": 2.776, "hole_barrier_ev": 2.931, "percent_with_a_gap": 100.0}, "partly_crystallised": false, "strongest_bragg_peak_of_the_cations": 0.156, "mean_atom_of_the_channel_faces": {"bonds_to_insulator_anions": 2.0, "bonds_to_insulator_cations": 0.062, "bonds_along_the_face": 0.0, "share_with_under_four_bonds": 0.062}, "largest_force_left_ev_angstrom": 0.089, "quench_ps": 13.8, "structure_from_learned_potential": {"lattice_angstrom": [[11.782, 0.0, 0.0], [0.0, 11.782, 0.0], [0.0, 0.0, 32.778]], "sites_fractional": [["Ga", 0.0277, 0.9998, 0.4437], ["In", 0.2875, 0.3141, 0.4574], ["Ga", 0.0007, 0.5261, 0.443], ["In", 0.2402, 0.7102, 0.4526], ["Ga", 0.5153, 0.0174, 0.4485], ["In", 0.7412, 0.2157, 0.4515], ["Ga", 0.5175, 0.5075, 0.4402], ["In", 0.7239, 0.7131, 0.4506], ["As", 0.1191, 0.3804, 0.408], ["As", 0.3874, 0.1466, 0.4095], ["As", 0.1319, 0.8619, 0.4051], ["As", 0.3922, 0.6313, 0.4007], ["As", 0.6258, 0.3617, 0.4051], ["As", 0.8936, 0.1211, 0.4026], ["As", 0.6199, 0.875, 0.4075], ["As", 0.8765, 0.6352, 0.3996], ["Ga", 0.0023, 0.2524, 0.3599], ["In", 0.2564, 0.0072, 0.3623], ["Ga", 0.0038, 0.7552, 0.3584], ["In", 0.2509, 0.5019, 0.3592], ["Ga", 0.5017, 0.2513, 0.3591], ["In", 0.7532, 0.9992, 0.3596], ["Ga", 0.5033, 0.7585, 0.3585], ["In", 0.7491, 0.4965, 0.3584], ["As", 0.1151, 0.125, 0.3145], ["As", 0.385, 0.375, 0.3145], ["As", 0.1151, 0.625, 0.3145], ["As", 0.385, 0.875, 0.3145], ["As", 0.6151, 0.125, 0.3145], ["As", 0.885, 0.375, 0.3145], ["As", 0.6151, 0.625, 0.3145], ["As", 0.885, 0.875, 0.3145], ["Ga", 0.0, 0.0, 0.2696], ["In", 0.25, 0.25, 0.2696], ["Ga", 0.0, 0.5, 0.2696], ["In", 0.25, 0.75, 0.2696], ["Ga", 0.5, 0.0, 0.2696], ["In", 0.75, 0.25, 0.2696], ["Ga", 0.5, 0.5, 0.2696], ["In", 0.75, 0.75, 0.2696], ["As", 0.1151, 0.375, 0.2246], ["As", 0.385, 0.125, 0.2246], ["As", 0.1151, 0.875, 0.2246], ["As", 0.385, 0.625, 0.2246], ["As", 0.6151, 0.375, 0.2246], ["As", 0.885, 0.125, 0.2246], ["As", 0.6151, 0.875, 0.2246], ["As", 0.885, 0.625, 0.2246], ["Ga", 0.0, 0.25, 0.1797], ["In", 0.25, 0.0, 0.1797], ["Ga", 0.0, 0.75, 0.1797], ["In", 0.25, 0.5, 0.1797], ["Ga", 0.5, 0.25, 0.1797], ["In", 0.75, 0.0, 0.1797], ["Ga", 0.5, 0.75, 0.1797], ["In", 0.75, 0.5, 0.1797], ["As", 0.1151, 0.125, 0.1348], ["As", 0.385, 0.375, 0.1348], ["As", 0.1151, 0.625, 0.1348], ["As", 0.385, 0.875, 0.1348], ["As", 0.6151, 0.125, 0.1348], ["As", 0.885, 0.375, 0.1348], ["As", 0.6151, 0.625, 0.1348], ["As", 0.885, 0.875, 0.1348], ["Ga", 0.9943, 0.0053, 0.0927], ["In", 0.2423, 0.2558, 0.0897], ["Ga", 0.9964, 0.5003, 0.0909], ["In", 0.2499, 0.7545, 0.0889], ["Ga", 0.5001, 0.0009, 0.0877], ["In", 0.7425, 0.2538, 0.0887], ["Ga", 0.4981, 0.5036, 0.0894], ["In", 0.7435, 0.7573, 0.0896], ["As", 0.0997, 0.3771, 0.0438], ["As", 0.3706, 0.1234, 0.044], ["As", 0.1144, 0.8938, 0.0481], ["As", 0.3817, 0.6263, 0.0443], ["As", 0.6189, 0.3888, 0.0415], ["As", 0.8748, 0.1169, 0.0471], ["As", 0.6201, 0.8783, 0.039], ["As", 0.8882, 0.6337, 0.0472], ["Ga", 0.9776, 0.2461, 0.0022], ["In", 0.1891, 0.051, 0.9988], ["Ga", 0.0125, 0.7582, 0.0059], ["In", 0.2303, 0.5136, 0.0024], ["Ga", 0.4539, 0.289, 0.0137], ["In", 0.7872, 0.972, 0.994], ["Ga", 0.5088, 0.7378, 0.9985], ["In", 0.7459, 0.5425, 0.9976], ["Sm", 0.6926, 0.5494, 0.5427], ["O", 0.2028, 0.0295, 0.7406], ["Sm", 0.2956, 0.4906, 0.6209], ["O", 0.9032, 0.505, 0.4895], ["O", 0.6413, 0.389, 0.6848], ["O", 0.9003, 0.0879, 0.8446], ["Al", 0.5274, 0.6647, 0.604], ["O", 0.8754, 0.4086, 0.7426], ["Al", 0.8085, 0.8396, 0.6722], ["O", 0.1145, 0.8346, 0.7124], ["O", 0.3976, 0.4582, 0.4731], ["Sm", 0.5524, 0.317, 0.8652], ["Sm", 0.0237, 0.9435, 0.8331], ["O", 0.8553, 0.2585, 0.4952], ["O", 0.6565, 0.5262, 0.7658], ["O", 0.1249, 0.7626, 0.5399], ["O", 0.9133, 0.8452, 0.9723], ["Al", 0.4669, 0.6036, 0.6957], ["O", 0.7305, 0.875, 0.6271], ["Sm", 0.1863, 0.7272, 0.6556], ["Sm", 0.2029, 0.6379, 0.8313], ["Al", 0.4462, 0.2076, 0.7753], ["Al", 0.9445, 0.8379, 0.9191], ["Al", 0.4145, 0.961, 0.9475], ["Al", 0.2391, 0.9843, 0.6443], ["Al", 0.0474, 0.9707, 0.7083], ["Sm", 0.6259, 0.0392, 0.9058], ["Al", 0.8974, 0.3778, 0.7945], ["Sm", 0.6588, 0.7218, 0.7476], ["O", 0.3036, 0.9168, 0.5536], ["O", 0.8548, 0.4988, 0.8225], ["O", 0.1055, 0.0255, 0.5568], ["Sm", 0.8055, 0.0452, 0.7295], ["O", 0.6125, 0.649, 0.6889], ["O", 0.8396, 0.8029, 0.8815], ["Al", 0.1474, 0.6476, 0.9308], ["O", 0.5392, 0.0487, 0.6266], ["O", 0.4341, 0.4685, 0.7219], ["O", 0.7948, 0.0371, 0.9351], ["Sm", 0.9696, 0.6709, 0.5249], ["O", 0.9821, 0.0386, 0.7521], ["O", 0.1349, 0.0823, 0.4731], ["O", 0.6177, 0.5847, 0.4743], ["Sm", 0.9369, 0.6415, 0.8577], ["O", 0.4688, 0.2844, 0.612], ["Al", 0.1834, 0.3773, 0.5436], ["O", 0.6783, 0.6567, 0.5996], ["Al", 0.8157, 0.7306, 0.6036], ["O", 0.1175, 0.0485, 0.6679], ["Al", 0.5874, 0.9849, 0.8057], ["O", 0.7069, 0.0593, 0.7858], ["O", 0.7404, 0.6988, 0.817], ["O", 0.3013, 0.4841, 0.5503], ["O", 0.9782, 0.1894, 0.6259], ["O", 0.0311, 0.3198, 0.8084], ["O", 0.8834, 0.4023, 0.6541], ["O", 0.0666, 0.3234, 0.5144], ["O", 0.4744, 0.5581, 0.6374], ["O", 0.273, 0.2679, 0.518], ["O", 0.1601, 0.3588, 0.5972], ["O", 0.8737, 0.2818, 0.9627], ["O", 0.6224, 0.9556, 0.5524], ["Al", 0.7025, 0.789, 0.8593], ["Sm", 0.277, 0.1003, 0.8842], ["Al", 0.8232, 0.3741, 0.9239], ["O", 0.4207, 0.9516, 0.4854], ["O", 0.3163, 0.6324, 0.6881], ["Sm", 0.7206, 0.525, 0.6535], ["Al", 0.9141, 0.3255, 0.7], ["O", 0.9033, 0.8321, 0.5764], ["Al", 0.7732, 0.1462, 0.8253], ["O", 0.5574, 0.8563, 0.7811], ["O", 0.0653, 0.1478, 0.9697], ["O", 0.2964, 0.195, 0.776], ["Al", 0.5982, 0.9253, 0.6079], ["O", 0.1941, 0.0308, 0.8255], ["O", 0.9268, 0.3272, 0.8874], ["O", 0.6081, 0.5011, 0.8444], ["O", 0.7881, 0.2765, 0.8002], ["O", 0.2488, 0.6937, 0.8944], ["Al", 0.2482, 0.8941, 0.7244], ["O", 0.0893, 0.6322, 0.4688], ["Sm", 0.4586, 0.5148, 0.7894], ["Sm", 0.6807, 0.3344, 0.7456], ["O", 0.265, 0.6666, 0.5983], ["Al", 0.5752, 0.3318, 0.5771], ["O", 0.0529, 0.754, 0.8249], ["O", 0.2677, 0.524, 0.7826], ["O", 0.3518, 0.3616, 0.9828], ["O", 0.0624, 0.286, 0.7095], ["O", 0.6003, 0.718, 0.8887], ["O", 0.4043, 0.2236, 0.8898], ["O", 0.1608, 0.2658, 0.8837], ["Sm", 0.1084, 0.1905, 0.7657], ["Sm", 0.4195, 0.767, 0.8895], ["O", 0.5436, 0.4187, 0.5358], ["O", 0.0178, 0.7061, 0.9139], ["O", 0.4545, 0.0647, 0.7985], ["O", 0.1472, 0.8855, 0.6175], ["O", 0.0976, 0.5389, 0.5506], ["Sm", 0.2364, 0.4854, 0.7179], ["O", 0.0839, 0.5112, 0.8584], ["Sm", 0.4422, 0.8189, 0.5346], ["Sm", 0.3053, 0.3714, 0.918], ["Sm", 0.2874, 0.0724, 0.5161], ["O", 0.4204, 0.9535, 0.8917], ["O", 0.3092, 0.8885, 0.6762], ["Sm", 0.6112, 0.5418, 0.9128], ["O", 0.8761, 0.6052, 0.5789], ["O", 0.5018, 0.8109, 0.601], ["O", 0.6431, 0.9243, 0.8515], ["Al", 0.437, 0.1352, 0.6046], ["O", 0.6564, 0.1601, 0.8582], ["O", 0.5033, 0.3284, 0.7988], ["Sm", 0.8044, 0.9243, 0.5317], ["O", 0.3229, 0.879, 0.7703], ["O", 0.5245, 0.2149, 0.7299], ["Sm", 0.001, 0.485, 0.6085], ["O", 0.4456, 0.1184, 0.5508], ["O", 0.7447, 0.8652, 0.7188], ["O", 0.1352, 0.683, 0.9839], ["O", 0.7846, 0.7366, 0.5097], ["O", 0.8652, 0.0789, 0.5652], ["Al", 0.1634, 0.887, 0.5641], ["O", 0.1891, 0.5051, 0.9408], ["O", 0.8516, 0.7041, 0.6557], ["O", 0.4469, 0.4648, 0.8977], ["O", 0.6787, 0.3567, 0.9114], ["O", 0.8111, 0.2146, 0.7062], ["O", 0.321, 0.6806, 0.5091], ["O", 0.426, 0.8127, 0.9585], ["O", 0.2862, 0.3568, 0.6721], ["O", 0.2793, 0.0257, 0.9468], ["Sm", 0.1493, 0.2336, 0.6487], ["O", 0.1284, 0.5451, 0.6566], ["Al", 0.4294, 0.512, 0.5239], ["O", 0.2988, 0.1093, 0.6247], ["Al", 0.7167, 0.5486, 0.8139], ["Al", 0.4295, 0.7822, 0.7821], ["O", 0.6844, 0.4169, 0.598], ["O", 0.9233, 0.9797, 0.4858], ["O", 0.0218, 0.9561, 0.8989], ["Al", 0.9288, 0.3764, 0.5145], ["O", 0.8046, 0.5202, 0.9374], ["O", 0.6014, 0.6289, 0.9748], ["Sm", 0.8151, 0.2552, 0.6024], ["Sm", 0.9984, 0.1367, 0.5181], ["Al", 0.0574, 0.3601, 0.8617], ["O", 0.6236, 0.1, 0.4825], ["O", 0.5331, 0.0368, 0.9608], ["Sm", 0.9779, 0.0068, 0.6131], ["Al", 0.5884, 0.0993, 0.5368], ["O", 0.3907, 0.703, 0.825], ["O", 0.8972, 0.3757, 0.5661], ["O", 0.5041, 0.6285, 0.5509], ["Sm", 0.4739, 0.322, 0.68], ["O", 0.4702, 0.6762, 0.7479], ["Sm", 0.9439, 0.1366, 0.9132], ["Al", 0.2991, 0.0348, 0.7853], ["O", 0.6552, 0.2104, 0.5633], ["O", 0.9173, 0.9473, 0.6775], ["Al", 0.217, 0.6365, 0.5482]]}, "structure_after_r2scan": {"lattice_angstrom": [[11.782, 0.0, 0.0], [0.0, 11.782, 0.0], [0.0, 0.0, 32.778]], "sites_fractional": [["Ga", 0.015, 0.9996, 0.4413], ["In", 0.279, 0.3032, 0.4554], ["Ga", 0.9922, 0.5147, 0.4414], ["In", 0.2363, 0.6988, 0.4521], ["Ga", 0.5083, 0.0088, 0.4449], ["In", 0.7318, 0.2069, 0.4499], ["Ga", 0.5048, 0.4999, 0.4364], ["In", 0.7134, 0.7029, 0.4481], ["As", 0.112, 0.3718, 0.4067], ["As", 0.383, 0.142, 0.4075], ["As", 0.1255, 0.8568, 0.4062], ["As", 0.3853, 0.6295, 0.3981], ["As", 0.6208, 0.3567, 0.4041], ["As", 0.8862, 0.1214, 0.4005], ["As", 0.6166, 0.8689, 0.4054], ["As", 0.8725, 0.6318, 0.3989], ["Ga", 0.999, 0.2497, 0.3586], ["In", 0.2509, 0.0011, 0.3628], ["Ga", 0.0016, 0.7525, 0.3582], ["In", 0.2443, 0.4957, 0.359], ["Ga", 0.4985, 0.2482, 0.3581], ["In", 0.7496, 0.9959, 0.3588], ["Ga", 0.5006, 0.755, 0.3572], ["In", 0.7457, 0.4923, 0.3583], ["As", 0.1151, 0.125, 0.3145], ["As", 0.385, 0.375, 0.3145], ["As", 0.1151, 0.625, 0.3145], ["As", 0.385, 0.875, 0.3145], ["As", 0.6151, 0.125, 0.3145], ["As", 0.885, 0.375, 0.3145], ["As", 0.6151, 0.625, 0.3145], ["As", 0.885, 0.875, 0.3145], ["Ga", 0.0, 0.0, 0.2696], ["In", 0.25, 0.25, 0.2696], ["Ga", 0.0, 0.5, 0.2696], ["In", 0.25, 0.75, 0.2696], ["Ga", 0.5, 0.0, 0.2696], ["In", 0.75, 0.25, 0.2696], ["Ga", 0.5, 0.5, 0.2696], ["In", 0.75, 0.75, 0.2696], ["As", 0.1151, 0.375, 0.2246], ["As", 0.385, 0.125, 0.2246], ["As", 0.1151, 0.875, 0.2246], ["As", 0.385, 0.625, 0.2246], ["As", 0.6151, 0.375, 0.2246], ["As", 0.885, 0.125, 0.2246], ["As", 0.6151, 0.875, 0.2246], ["As", 0.885, 0.625, 0.2246], ["Ga", 0.0, 0.25, 0.1797], ["In", 0.25, 0.0, 0.1797], ["Ga", 0.0, 0.75, 0.1797], ["In", 0.25, 0.5, 0.1797], ["Ga", 0.5, 0.25, 0.1797], ["In", 0.75, 0.0, 0.1797], ["Ga", 0.5, 0.75, 0.1797], ["In", 0.75, 0.5, 0.1797], ["As", 0.1151, 0.125, 0.1348], ["As", 0.385, 0.375, 0.1348], ["As", 0.1151, 0.625, 0.1348], ["As", 0.385, 0.875, 0.1348], ["As", 0.6151, 0.125, 0.1348], ["As", 0.885, 0.375, 0.1348], ["As", 0.6151, 0.625, 0.1348], ["As", 0.885, 0.875, 0.1348], ["Ga", 0.9955, 0.0047, 0.0944], ["In", 0.2473, 0.2521, 0.0904], ["Ga", 0.0004, 0.497, 0.0912], ["In", 0.2542, 0.7493, 0.0901], ["Ga", 0.5025, 0.9998, 0.0881], ["In", 0.7427, 0.2536, 0.0888], ["Ga", 0.5044, 0.4982, 0.0894], ["In", 0.7473, 0.7527, 0.0897], ["As", 0.1068, 0.3742, 0.0451], ["As", 0.3769, 0.1241, 0.0441], ["As", 0.1185, 0.8918, 0.0529], ["As", 0.3901, 0.6244, 0.0465], ["As", 0.6247, 0.3864, 0.0398], ["As", 0.8802, 0.1182, 0.0495], ["As", 0.6247, 0.878, 0.0405], ["As", 0.8947, 0.6294, 0.0474], ["Ga", 0.9853, 0.2436, 0.004], ["In", 0.1937, 0.0455, 0.004], ["Ga", 0.0232, 0.757, 0.0096], ["In", 0.2446, 0.5074, 0.0056], ["Ga", 0.461, 0.2852, 0.01], ["In", 0.8012, 0.9654, 0.9997], ["Ga", 0.5185, 0.7331, 0.0012], ["In", 0.7591, 0.5383, 0.9955], ["Sm", 0.6883, 0.5383, 0.5378], ["O", 0.2138, 0.0147, 0.7404], ["Sm", 0.3113, 0.4637, 0.6192], ["O", 0.8906, 0.4959, 0.4879], ["O", 0.64, 0.3526, 0.6794], ["O", 0.9006, 0.0663, 0.8463], ["Al", 0.5275, 0.6568, 0.6034], ["O", 0.8705, 0.3902, 0.7423], ["Al", 0.7983, 0.8291, 0.6709], ["O", 0.116, 0.8165, 0.7146], ["O", 0.3861, 0.4479, 0.4688], ["Sm", 0.5438, 0.2876, 0.8691], ["Sm", 0.0195, 0.9162, 0.8322], ["O", 0.8455, 0.2513, 0.4926], ["O", 0.6545, 0.5057, 0.7722], ["O", 0.1321, 0.7468, 0.5377], ["O", 0.9228, 0.8425, 0.9767], ["Al", 0.4718, 0.5722, 0.6978], ["O", 0.7268, 0.8828, 0.6273], ["Sm", 0.1894, 0.7024, 0.6565], ["Sm", 0.1972, 0.6124, 0.8354], ["Al", 0.4526, 0.1789, 0.7778], ["Al", 0.9482, 0.8296, 0.923], ["Al", 0.4134, 0.9502, 0.9512], ["Al", 0.2374, 0.9636, 0.6439], ["Al", 0.042, 0.9466, 0.7082], ["Sm", 0.6338, 0.0157, 0.9116], ["Al", 0.8925, 0.3538, 0.7935], ["Sm", 0.665, 0.6996, 0.7511], ["O", 0.3052, 0.903, 0.5528], ["O", 0.8555, 0.4707, 0.8237], ["O", 0.1017, 0.0029, 0.554], ["Sm", 0.7984, 0.0312, 0.7319], ["O", 0.6184, 0.6157, 0.6938], ["O", 0.8369, 0.7905, 0.8886], ["Al", 0.1542, 0.6501, 0.9373], ["O", 0.5322, 0.0502, 0.6248], ["O", 0.4457, 0.4335, 0.723], ["O", 0.8046, 0.0217, 0.9404], ["Sm", 0.9668, 0.6623, 0.5224], ["O", 0.9847, 0.0135, 0.7533], ["O", 0.1216, 0.0832, 0.4693], ["O", 0.5985, 0.5824, 0.4713], ["Sm", 0.925, 0.6085, 0.8696], ["O", 0.4537, 0.2779, 0.6058], ["Al", 0.1774, 0.3695, 0.54], ["O", 0.6774, 0.6515, 0.5971], ["Al", 0.8172, 0.7111, 0.6013], ["O", 0.115, 0.0248, 0.6686], ["Al", 0.5839, 0.9547, 0.8096], ["O", 0.7062, 0.0254, 0.7921], ["O", 0.745, 0.6721, 0.8252], ["O", 0.2987, 0.4697, 0.5471], ["O", 0.9759, 0.1702, 0.6214], ["O", 0.0252, 0.301, 0.8092], ["O", 0.8806, 0.3845, 0.6541], ["O", 0.0598, 0.3232, 0.5095], ["O", 0.4869, 0.5483, 0.6377], ["O", 0.2627, 0.2558, 0.5154], ["O", 0.16, 0.3401, 0.5933], ["O", 0.8804, 0.2794, 0.9653], ["O", 0.6079, 0.9479, 0.5514], ["Al", 0.703, 0.7647, 0.8656], ["Sm", 0.2604, 0.0725, 0.8879], ["Al", 0.811, 0.3561, 0.9262], ["O", 0.4144, 0.9379, 0.4806], ["O", 0.3224, 0.5988, 0.6878], ["Sm", 0.7156, 0.5056, 0.6503], ["Al", 0.9127, 0.3091, 0.6998], ["O", 0.8979, 0.813, 0.5732], ["Al", 0.7737, 0.1222, 0.8272], ["O", 0.5536, 0.8288, 0.7842], ["O", 0.0762, 0.1452, 0.9736], ["O", 0.303, 0.1741, 0.7787], ["Al", 0.592, 0.9228, 0.6078], ["O", 0.1935, 0.005, 0.8251], ["O", 0.905, 0.3084, 0.8867], ["O", 0.6166, 0.4693, 0.8515], ["O", 0.7914, 0.2424, 0.7963], ["O", 0.249, 0.6885, 0.8982], ["Al", 0.25, 0.8783, 0.7244], ["O", 0.0862, 0.618, 0.4658], ["Sm", 0.4532, 0.4904, 0.795], ["Sm", 0.6706, 0.3233, 0.7459], ["O", 0.2664, 0.6451, 0.5974], ["Al", 0.5637, 0.3223, 0.571], ["O", 0.0399, 0.7213, 0.8307], ["O", 0.262, 0.4952, 0.7849], ["O", 0.3654, 0.3663, 0.9789], ["O", 0.0621, 0.2741, 0.7097], ["O", 0.6021, 0.6918, 0.8941], ["O", 0.3819, 0.2096, 0.8923], ["O", 0.1294, 0.2332, 0.8865], ["Sm", 0.1096, 0.1689, 0.7665], ["Sm", 0.4239, 0.7598, 0.8889], ["O", 0.5335, 0.4092, 0.5296], ["O", 0.0193, 0.6963, 0.9217], ["O", 0.4553, 0.0381, 0.8022], ["O", 0.1478, 0.8657, 0.6164], ["O", 0.0968, 0.5245, 0.5476], ["Sm", 0.2307, 0.4528, 0.7182], ["O", 0.0859, 0.4778, 0.8665], ["Sm", 0.4478, 0.8071, 0.5322], ["Sm", 0.2774, 0.3631, 0.9148], ["Sm", 0.2766, 0.0567, 0.5109], ["O", 0.4192, 0.9474, 0.8957], ["O", 0.3098, 0.8706, 0.6762], ["Sm", 0.585, 0.5157, 0.9189], ["O", 0.8743, 0.5863, 0.5778], ["O", 0.5015, 0.8032, 0.6021], ["O", 0.6294, 0.8927, 0.8564], ["Al", 0.4257, 0.1261, 0.5996], ["O", 0.6647, 0.1401, 0.8629], ["O", 0.511, 0.3, 0.8004], ["Sm", 0.7912, 0.9127, 0.5285], ["O", 0.322, 0.8564, 0.7706], ["O", 0.5338, 0.1763, 0.7332], ["Sm", 0.0027, 0.463, 0.6074], ["O", 0.4362, 0.1089, 0.5466], ["O", 0.7349, 0.8496, 0.7178], ["O", 0.1517, 0.6901, 0.9896], ["O", 0.7705, 0.7212, 0.5077], ["O", 0.8515, 0.0634, 0.5649], ["Al", 0.1665, 0.8697, 0.5634], ["O", 0.1852, 0.5059, 0.9469], ["O", 0.846, 0.6965, 0.6537], ["O", 0.4184, 0.4553, 0.8874], ["O", 0.6628, 0.3333, 0.9224], ["O", 0.8156, 0.1947, 0.7018], ["O", 0.3235, 0.657, 0.5069], ["O", 0.4376, 0.8032, 0.9604], ["O", 0.2903, 0.328, 0.6716], ["O", 0.2732, 0.998, 0.9523], ["Sm", 0.1457, 0.2129, 0.6468], ["O", 0.13, 0.5174, 0.6579], ["Al", 0.4213, 0.5087, 0.5191], ["O", 0.295, 0.0893, 0.6232], ["Al", 0.7178, 0.5234, 0.8197], ["Al", 0.4254, 0.7561, 0.7817], ["O", 0.6734, 0.4044, 0.5929], ["O", 0.9139, 0.9747, 0.4835], ["O", 0.0308, 0.9403, 0.9004], ["Al", 0.9194, 0.3673, 0.5126], ["O", 0.8035, 0.5075, 0.9334], ["O", 0.6087, 0.6211, 0.9793], ["Sm", 0.7999, 0.2352, 0.6046], ["Sm", 0.9913, 0.1333, 0.5203], ["Al", 0.0385, 0.3349, 0.8624], ["O", 0.6169, 0.0868, 0.4798], ["O", 0.5258, 0.0349, 0.9651], ["Sm", 0.9688, 0.9818, 0.6123], ["Al", 0.5782, 0.0894, 0.5332], ["O", 0.3879, 0.68, 0.8254], ["O", 0.8931, 0.3503, 0.5643], ["O", 0.4994, 0.6154, 0.5514], ["Sm", 0.4743, 0.2717, 0.6787], ["O", 0.4677, 0.6493, 0.7486], ["Sm", 0.9533, 0.1261, 0.9145], ["Al", 0.3019, 0.0126, 0.7865], ["O", 0.6438, 0.2, 0.5591], ["O", 0.9138, 0.9269, 0.6791], ["Al", 0.2187, 0.6179, 0.547]]}, "definitions": "The barrier for holes is the channel's valence edge less the insulator's, and that for electrons is the insulator's conduction edge less the channel's. By our own rule, the glass's valence edge passes over one filled level for every 20 anions, which in oxides usually puts it 0.2 to 0.7 eV under the highest, and with nitrogen can put it further. Its conduction edge passes over up to as many empty levels that are spread over fewer than ten atoms.", "run_times": ["r²SCAN and HSE06 on the channel's crystal in our DFT code (8 atoms): 279 s on 16 vCPUs (AMD EPYC).", "melt, quench and vibrations of the glass with PET-MAD, 6 runs (105 atoms): 2,243 to 2,611 s each on 4 vCPUs (AMD EPYC).", "r²SCAN relaxation of the glass in our DFT code, 6 runs (105 atoms): 200 to 678 s each on 16 vCPUs (AMD EPYC, Intel Xeon).", "levels of the glass in our DFT code, once with HSE06 and twice with dielectric-dependent PBE0, 6 runs (105 atoms): 163 to 250 s each on 16 vCPUs (AMD EPYC).", "melt and quench of the insulator on the channel with PET-MAD, 10 runs (250 atoms): 831 to 1,536 s each on 16 vCPUs (AMD EPYC, Intel Xeon).", "r²SCAN relaxation of the stack in our DFT code, 10 runs (250 atoms): 314 to 713 s each on 16 vCPUs (AMD EPYC, Intel Xeon)."]}